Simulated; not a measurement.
{"material": "Mn₅Ge₃ on CdS(0001)", "family": "semiconductors under one contact", "design": {"semiconductor": "CdS", "face": "(0001)", "contact": "Mn5Ge3"}, "method": "Our DFT code. The contact is strained by up to 7% to fit the semiconductor's face, in up to eight orientations. For each, the learned potential PET-MAD searches where the two crystals end and how their outer atoms lie. Cells are ranked by its interface energy plus its energy for straining 1 nm of the contact. The lowest four, of those within 0.4 J/m² of the lowest, are relaxed in r²SCAN with PAW at 480 eV. Each alternates semiconductor and contact, with no vacuum and two interfaces, which are searched separately. Unless the face is polar, its barrier is the mean of the two. The electrostatic potential in the semiconductor's middle places the bulk's HSE06 band edges against r²SCAN's Fermi level, and the result is the mean over the cells. A cell's k-mesh is shifted to leave out the zone's centre and its other high-symmetry points, so that r²SCAN's narrow gap holds the Fermi level back less. VASP supplied the edges' small steps from the k-mesh to the true extrema, and the valence edge's rise by spin–orbit coupling.", "check_against_measurements": {"summary": "The calculated electron barriers were compared with 84 published values, for cleanly laid metals and a few silicides on 16 semiconductors, and their difference between two semiconductors under one contact was 0.42 eV off (root mean square), or 0.38 eV without two partly finished cases. Diamond, SiC, GaN and ZnO were then set aside, as their barriers had been 0.6 to 1.2 eV off in separate checks of changing the contact, and on the other eleven it was 0.30 eV off, against 0.58 eV for predicting none, with barriers that were 0.16 eV too low on average, and nearly 0.4 eV on ZnS, ZnTe and CdTe. The difference between two contacts on one III–V crystal was worse than predicting none, and so was that between two nitrides or other such compounds on Si or Ge. On Ge, counting a later comparison, six of the seven contacts that were calculated under 0.35 eV measure 0.49 to 0.60. The ordered alloys, InAs, GaSb, AlSb, AlP, BP, BAs, BeTe, CdSe, the polar faces of CdS, compound contacts on any of these but Si and Ge, hole barriers, interface energies and the effect of changing the face are unchecked.", "properties": {"electron barrier": {"bar": "missed, with an error in a change of 0.42 eV, against a bar of 0.40 and 1.50 for predicting no change, once two partly finished cases are counted", "least_change_taken_as_resolved": "0.45 eV"}}, "failed": {"a barrier's change between two contacts on one III–V crystal": "an error in a change of 0.22 eV, against a bar of 0.40 and 0.17 for predicting no change", "a barrier's change between two nitrides or other such compounds on Si or Ge": "an error in a change of 0.36 eV, against a bar of 0.40 and 0.26 for predicting no change"}}, "no_result": "1 of its 1 cells gave no result, as their electrons didn't reach self-consistency, their distances or energies were impossible, or their runs were lost.", "run_times": ["structure search with the learned potential PET-MAD (90 atoms): 837 s on 16 vCPUs (AMD EPYC)."]}